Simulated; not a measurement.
{"subject": "Diffusion of one Bi adatom at an A step (with a square microfacet) of Ni(111)", "series": ["Adatoms at an A step (with a square microfacet) of Ni(111), in which the adatom changes", "Bi adatoms at an A step (with a square microfacet) of metals' close-packed faces, in which the substrate's metal changes"], "substrate": "The cell has Ni₈₀ and one adatom, in 10.05 × 10.36 Å at 90°, and is 24.1 Å high. It was cut from the fcc crystal (a = 3.554 Å in RPBE), with close-packed rows along x, and its lowest 40 atoms are held. The slab is the vicinal (3 2 2) face, whose straight steps have no kinks and lie only four or five rows apart. In RPBE the slab's moments of over 0.3 μB are all parallel. The clean slab was relaxed in each semilocal method, also from one random shake, which found nothing lower by over 0.02 eV. No other reconstruction was tried, whatever the real face does.", "method": {"RPBE": "Plane-wave PAW in the DFT code, with a cutoff of 420 eV (the middle of a smooth one), 3 × 3 k-points centred on Γ, Gaussian smearing of 0.15 eV extrapolated to zero, and a dipole correction. Spin is collinear, with a free moment. Each site and saddle is converged to 0.03 eV/Å on DFT's own forces, and each saddle's DFT curvature along its path is negative or nearly zero, unless a doubt says otherwise. Forces had an SCF tolerance of 1e-6 eV an atom, which is looser than the default. Each energy had the default, and the program's search for lower electronic states. In a magnetic slab that search keeps the order of the slab's moments.", "r²SCAN+rVV10": "Converged in the same way at its own lattice constant (-2.5%), with a cutoff of 510 eV. Its points began at RPBE's, and it had no search of its own for other sites or paths.", "search": "The learned potential PET-OMat-S v1.0.0, corrected to this case's 49 RPBE points, proposed the structures. From 17 unlike places it found 6 sites and traced 5 paths between sites, and 3 exchanges with one surface atom, of which DFT followed the lowest if it came within about 0.6 eV of the hops. Every energy here is DFT's, but which sites a saddle joins, and the stability of each point in other directions, rest on that corrected potential.", "left_out": "The energies have no zero-point or thermal part, and no spin–orbit coupling. The cell is neutral, and the surface has no defects but those named."}, "known_errors": ["Against 5 measured barriers along steps, r²SCAN+rVV10's median error is 35% (0.27 eV), and against 10 measured Ehrlich–Schwoebel barriers it is 0.15 eV (120% of their mean size), with 0.68 eV the worst. PBEsol's are 39% and 136%, and RPBE's 30% and 98%. Always guessing the median measured value would err by 18% and 0.05 eV (44%), so both miss our marks. It was noticed afterwards that one measured descent probably counts from a trap at the step's brink. Counted so, r²SCAN+rVV10's median error falls to 0.10 eV (85%), which still misses. Real steps have kinks, at which descent can be easier. On flat faces, mostly of metals, r²SCAN+rVV10's barriers have a median error of 26% against 87 measurements, which misses our mark of 20%.", "Against 26 measured adsorption energies of metal atoms, nearly all on metals, r²SCAN+rVV10's median error is 26% (0.53 eV; always guessing the measured median gives 15%), and it binds too strongly in 21. That misses our mark of 10%.", "A harder search from other starts, begun on another potential, was made for 7 random cases of this sort (1 slower one had not ended, and may do worse). It changed none of 27 barriers by over 0.03 eV, and 1 more had a value in only one of the searches. Rearranged structures are only met by chance, and it met one over 0.1 eV below the usual search's lowest in none of those cases.", "In 4 random cases at steps, one more layer with a finer k-mesh and more vacuum changed barriers by a mean of 0.02 eV (4% of their mean size) and at most 0.05 eV, and adsorption energies by a mean of 0.01 eV (1% or less of their mean size) and at most 0.01 eV. It changed one case's Ehrlich–Schwoebel barriers by more, from +0.09 to -0.06 eV by a hop, and from -0.07 to -0.16 by exchange. Wider terraces weren't tried. "], "meanings": "An adsorption energy is from the clean slab and the free atom, and is negative where the atom binds. The terrace's hop runs along the step, between the first and second rows behind the edge's own. A barrier for descending counts from the lowest site at the brink, or from the terrace's if the brink has none. An Ehrlich–Schwoebel barrier is the descent's saddle less that of the terrace's hop. In an exchange the adatom takes the place of an atom of the edge, and pushes it out to the step's foot. Exchange on the terrace and along the foot isn't covered, though on some (100) faces it is the terrace's easier move.", "energies_eV": {"barrier for hopping on the terrace": {"RPBE": 0.074, "r²SCAN+rVV10": 0.124}, "barrier for hopping along the step's foot": {"RPBE": 0.271, "r²SCAN+rVV10": 0.283}, "barrier for descending by a hop": {"RPBE": 0.496, "r²SCAN+rVV10": 0.519}, "Ehrlich–Schwoebel barrier, by a hop": {"RPBE": 0.46}, "barrier for descending by exchange": {"RPBE": 0.44, "r²SCAN+rVV10": 0.477}, "Ehrlich–Schwoebel barrier, by exchange": {"RPBE": 0.405}, "energy at the step's foot, from the terrace": {"RPBE": -0.69}, "adsorption energy at the step's foot": {"RPBE": -3.835, "r²SCAN+rVV10": -4.471}}, "rates_per_second": {"about": "At 25, 100, 250 and 400 °C, for crossing one copy of that saddle from the site that its barrier counts from, by transition-state theory with no tunnelling or recrossing. Every method takes RPBE's prefactors, which treat the adatom alone, on a held slab, as a quantum harmonic oscillator. The prefactors haven't been checked against measurements, and an error of 0.1 eV in a barrier changes a rate 49-fold at 25 °C and 5.6-fold at 400 °C.", "hopping on the terrace": {"prefactor": "1.1e12, 1.1e12, 1.1e12, 1.1e12 (from vibrations of 1.3, 1.4 and 3.7 THz at the site, and 1.8 and 3.7 THz across the saddle)", "RPBE": "5.9e10, 1.1e11, 2.1e11, 3.0e11", "r²SCAN+rVV10": "8.5e9, 2.2e10, 6.8e10, 1.2e11"}, "hopping along the step's foot": {"prefactor": "1.6e12, 1.6e12, 1.6e12, 1.6e12 (from vibrations of 1.4, 2.2 and 3.0 THz at the site, and 1.8 and 3.2 THz across the saddle)", "RPBE": "4.3e7, 3.6e8, 4.0e9, 1.5e10", "r²SCAN+rVV10": "2.7e7, 2.5e8, 3.1e9, 1.2e10"}, "descending by a hop": {"prefactor": "9.6e11, 9.6e11, 9.6e11, 9.6e11 (from vibrations of 1.3, 1.3 and 3.6 THz at the site, and 1.9 and 3.6 THz across the saddle)", "RPBE": "4.0e3, 1.9e5, 1.6e7, 1.9e8", "r²SCAN+rVV10": "1.6e3, 9.4e4, 9.6e6, 1.3e8"}, "descending by exchange": {"prefactor": "1.1e12, 1.1e12, 1.1e12, 1.1e12 (assumed to be that for hopping on the terrace, so these rates may be tenfold off or more)", "RPBE": "3.9e4, 1.2e6, 6.1e7, 5.4e8", "r²SCAN+rVV10": "9.2e3, 3.8e5, 2.7e7, 2.8e8"}}, "sites_and_saddles_in_RPBE": {"terrace site": {"nearest_neighbours_A": "2 Ni at 2.58, 1 Ni at 2.59", "distance_beyond_the_edge's_row_A": -3.56, "height_over_the_edge's_row_A": 2.17, "most_displaced_atom_of_the_slab": "Ni, by 0.06 Å", "adatom's_Bader_charge_e": 0.3, "adatom's_Hirshfeld_moment_muB_along_the_top_layer's": -0.03, "change_in_the_work_function_eV": -0.33, "atoms_around_the_adatom_A": "Bi 0.00 0.00 0.00; Ni 1.30 0.28 -2.21; Ni -1.30 0.28 -2.21; Ni 0.00 -1.90 -1.76; Ni 0.00 2.40 -2.60; Ni 2.52 -1.85 -1.76; Ni -2.52 -1.85 -1.76"}, "saddle on the terrace": {"energy_over_the_terrace_site_eV": 0.074, "nearest_neighbours_A": "2 Ni at 2.53, 1 Ni at 2.89, 1 Ni at 3.00", "distance_beyond_the_edge's_row_A": -3.14, "height_over_the_edge's_row_A": 2.16, "most_displaced_atom_of_the_slab": "Ni, by 0.11 Å", "adatom's_Bader_charge_e": 0.29, "adatom's_Hirshfeld_moment_muB_along_the_top_layer's": -0.03, "change_in_the_work_function_eV": -0.33, "adatom's_rough_share_of_the_motion_along_the_path": 0.97, "atoms_around_the_adatom_A": "Bi 0.00 0.00 0.00; Ni 0.62 0.74 -2.33; Ni -0.73 -1.52 -1.88; Ni 1.81 -1.40 -1.77; Ni -1.91 0.67 -2.20; Ni 0.57 -3.54 -1.50; Ni 3.10 0.69 -2.28; Ni -0.68 2.82 -2.70; Ni -3.22 -1.44 -1.85; Ni 0.57 -1.15 -3.99"}, "site at the brink": {"energy_over_the_terrace_site_eV": 0.038, "nearest_neighbours_A": "3 Ni at 2.59", "distance_beyond_the_edge's_row_A": -1.31, "height_over_the_edge's_row_A": 2.16, "most_displaced_atom_of_the_slab": "Ni, by 0.09 Å", "adatom's_Bader_charge_e": 0.25, "adatom's_Hirshfeld_moment_muB_along_the_top_layer's": -0.04, "change_in_the_work_function_eV": -0.29, "atoms_around_the_adatom_A": "Bi 0.00 0.00 0.00; Ni 1.28 0.38 -2.21; Ni -1.29 0.38 -2.21; Ni 0.00 -1.80 -1.87; Ni 2.51 -1.71 -1.82; Ni -2.52 -1.71 -1.82; Ni 0.00 2.49 -2.61"}, "saddle of the descent by a hop": {"energy_over_the_terrace_site_eV": 0.534, "nearest_neighbours_A": "2 Ni at 2.49", "distance_beyond_the_edge's_row_A": 1.03, "height_over_the_edge's_row_A": 1.88, "most_displaced_atom_of_the_slab": "Ni, by 0.04 Å", "adatom's_Bader_charge_e": 0.24, "adatom's_Hirshfeld_moment_muB_along_the_top_layer's": 0.03, "change_in_the_work_function_eV": -0.27, "adatom's_rough_share_of_the_motion_along_the_path": 0.98, "atoms_around_the_adatom_A": "Bi 0.00 0.00 0.00; Ni -1.29 0.63 -2.03; Ni 1.29 0.63 -2.03; Ni 0.00 2.73 -2.38; Ni 1.26 -1.29 -3.60; Ni -1.26 -1.29 -3.60; Ni 0.00 0.84 -4.10"}, "saddle of the descent by exchange": {"energy_over_the_terrace_site_eV": 0.479, "nearest_neighbours_A": "1 Ni at 2.57, 1 Ni at 2.60, 1 Ni at 2.71, 1 Ni at 2.81", "distance_beyond_the_edge's_row_A": -0.53, "height_over_the_edge's_row_A": 1.73, "most_displaced_atom_of_the_slab": "Ni, by 1.28 Å, with its neighbours 1 Ni at 2.24, 1 Ni at 2.33, 1 Bi at 2.57, 1 Ni at 2.57, 1 Ni at 2.62 Å", "adatom's_Bader_charge_e": 0.18, "adatom's_Hirshfeld_moment_muB_along_the_top_layer's": -0.04, "change_in_the_work_function_eV": -0.2, "adatom's_rough_share_of_the_motion_along_the_path": 0.22, "atoms_around_the_adatom_A": "Bi 0.00 0.00 0.00; Ni -0.84 -1.96 -1.43; Ni 1.06 1.30 -1.99; Ni -1.47 1.24 -1.91; Ni 2.20 -0.85 -1.53; Ni -2.86 -0.81 -1.52; Ni 1.03 -0.67 -3.63; Ni -1.45 -0.68 -3.58; Ni -0.22 3.35 -2.38"}, "site at the step's foot": {"energy_over_the_terrace_site_eV": -0.69, "nearest_neighbours_A": "1 Ni at 2.68, 2 Ni at 2.71, 2 Ni at 2.73", "distance_beyond_the_edge's_row_A": 2.38, "height_over_the_edge's_row_A": 0.34, "most_displaced_atom_of_the_slab": "Ni, by 0.04 Å", "adatom's_Bader_charge_e": 0.27, "adatom's_Hirshfeld_moment_muB_along_the_top_layer's": -0.02, "change_in_the_work_function_eV": -0.17, "atoms_around_the_adatom_A": "Bi 0.00 0.00 0.00; Ni 0.00 -1.80 -1.98; Ni -1.26 2.27 -0.78; Ni 1.27 2.27 -0.78; Ni -1.30 0.34 -2.38; Ni 1.30 0.34 -2.38; Ni -2.52 -1.79 -2.00; Ni 2.52 -1.79 -2.00; Ni 0.00 2.48 -2.88"}, "saddle along the step's foot": {"energy_over_the_terrace_site_eV": -0.418, "nearest_neighbours_A": "1 Ni at 2.59, 1 Ni at 2.70, 2 Ni at 2.73", "distance_beyond_the_edge's_row_A": 2.73, "height_over_the_edge's_row_A": 0.27, "most_displaced_atom_of_the_slab": "Ni, by 0.13 Å", "adatom's_Bader_charge_e": 0.29, "adatom's_Hirshfeld_moment_muB_along_the_top_layer's": -0.03, "change_in_the_work_function_eV": -0.19, "adatom's_rough_share_of_the_motion_along_the_path": 0.94, "atoms_around_the_adatom_A": "Bi 0.00 0.00 0.00; Ni 0.00 0.72 -2.49; Ni 0.00 2.58 -0.79; Ni -1.26 -1.43 -1.95; Ni 1.27 -1.43 -1.95; Ni -2.52 0.69 -2.36; Ni 2.52 0.69 -2.36; Ni -2.50 2.60 -0.79; Ni 2.51 2.60 -0.79; Ni 0.00 -3.57 -1.58"}}, "clean_surface": {"work_function_eV": {"RPBE": 4.68, "r²SCAN+rVV10": 4.78}, "largest_Hirshfeld_moment_of_an_atom_muB": {"RPBE": 0.77, "r²SCAN+rVV10": 0.92}}, "free_atom": {"moment_muB": {"RPBE": 3.0, "r²SCAN+rVV10": 3.0}}, "run_times": ["r²SCAN+rVV10 relaxation of a bulk metal in the DFT code (1 atoms): 9 s on 8 vCPUs (AMD EPYC).", "r²SCAN+rVV10 relaxation of a clean slab (80 atoms): 1,512 s on 16 vCPUs (Intel Xeon 6975P-C).", "RPBE relaxation of a bulk metal in the DFT code (1 atoms): 8 s on 8 vCPUs (AMD EPYC).", "RPBE relaxation of a clean slab, 2 runs (80 atoms): 69 to 337 s each on 16 vCPUs (AMD EPYC).", "search for sites and paths on the learned potential PET-OMat-S v1.0.0 (81 atoms): 130 s on 8 vCPUs (AMD EPYC).", "RPBE single points that steer the search in the DFT code, 7 runs (81 atoms): 10 to 22 s each on one H100.", "search for sites and paths on the learned potential PET-OMat-S v1.0.0, corrected to the DFT points so far, 5 runs (81 atoms): 183 to 242 s each on 8 vCPUs (AMD EPYC, Intel Xeon).", "RPBE points that settle a minimum, and its search for lower states, in the DFT code, 4 runs (81 atoms): 32 to 53 s each on one H100.", "RPBE points that settle a saddle, and its search for lower states, in the DFT code, 5 runs (81 atoms): 30 to 97 s each on one H100.", "RPBE single point of a clean slab, with the search for lower states, in the DFT code (80 atoms): 314 s on 16 vCPUs (AMD EPYC).", "RPBE states of a free atom in the DFT code (1 atoms): 14 s on 8 vCPUs (AMD EPYC).", "RPBE single points for the adatom's vibrations in the DFT code, 6 runs (81 atoms): 27 to 52 s each on one H100.", "r²SCAN+rVV10 single point of a clean slab, with the search for lower states, in the DFT code (80 atoms): 855 s on 16 vCPUs (Intel Xeon).", "r²SCAN+rVV10 states of a free atom in the DFT code (1 atoms): 66 s on 8 vCPUs (AMD EPYC).", "r²SCAN+rVV10 points that settle a minimum, and its search for lower states, in the DFT code, 3 runs (81 atoms): 43 to 57 s each on one H100.", "r²SCAN+rVV10 points that settle a saddle, and its search for lower states, in the DFT code, 4 runs (81 atoms): 46 to 183 s each on one H100.", "search for sites and paths on the learned potential PET-MAD-S v1.6.0, corrected to the DFT points so far, 3 runs (81 atoms): 321 to 365 s each on 8 vCPUs (AMD EPYC, Intel Xeon)."]}